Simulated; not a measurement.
{"formula": "SrIrAl", "space_group": "P4/nmm", "property": "relaxed structure and formation energy", "method": {"name": "r²SCAN", "program": "our DFT code", "known_error": "On alloys and other crystals with few anions or none in our tests, it missed measured formation enthalpies by 0.05 eV per atom and volumes by 1.5% on average. Its competing phases and elements may have used any of our builds. Put on one zero, their energies agreed within 0.13 meV per atom in nine of ten, but about one magnetic run in fifty ended in another state."}, "notes": ["A learned potential took the relaxation's first steps, and DFT finished it. No distortion of lower symmetry was looked for, except any that an order of spins or orbitals brings, so the crystal may be unstable against one.", "The values with spin–orbit coupling rest on a further run, with no atom moved. All the others leave it out. In our tests on six compounds, our DFT code and VASP differed by 0.01 eV per atom on average in the coupling's effect on the formation energy.", "The hull is built from a list of measured and predicted phases of these elements, in the same method. Most of those were relaxed by a learned potential and then loosely by DFT, which in a few left the potential's cell as it was.", "In our tests the cohesive energies of 22 transition metals missed by 0.4 eV per atom on average, and a compound carries its elements' errors in proportion.", "The states at the Fermi level are averaged over about 0.1 eV.", "The formation energy is relative to fcc Sr (ferromagnetic in r²SCAN, unlike the real metal; the moments lower that metal by about 8 meV per Sr atom), fcc Ir and fcc Al.", "Our list of phases has no other structure of this formula, so none was compared."], "structure": {"origin_choice": 2, "cell": {"a": 4.225, "c": 7.6}, "sites": [["Sr", "2c", 0.25, 0.25, 0.3407], ["Ir", "2c", 0.25, 0.25, 0.8201], ["Al", "2a", 0.75, 0.25, 0]], "relaxed_in": "r²SCAN", "before_relaxation": {"source": "a calculated one from the Alexandria database", "space_group": "P4/nmm", "origin_choice": 2, "cell": {"a": 4.26, "c": 7.564}, "sites": [["Sr", "2c", 0.25, 0.25, 0.3421], ["Ir", "2c", 0.25, 0.25, 0.8176], ["Al", "2a", 0.75, 0.25, 0]]}}, "values": {"formation_energy_eV_per_atom": -0.659, "energy_above_hull_meV_per_atom": 33, "cohesive_energy_eV_per_atom": 4.83, "band_gap_eV": 0.0, "states_at_fermi_level_per_eV_per_atom": 0.36, "unenhanced_sommerfeld_coefficient_mJ_per_K2_per_mol_of_atoms": 0.85, "density_g_per_cm3": 7.51, "volume_Å3_per_atom": 22.61, "magnetic_order": "none", "formation_energy_with_spin_orbit_eV_per_atom": -0.636, "band_gap_with_spin_orbit_eV": 0.0, "states_at_fermi_level_with_spin_orbit_per_eV_per_atom": 0.38, "dimensions_of_bonding": 3, "is_polar": false, "nearest_neighbours_Å": {"Ir–Al": 2.52, "Sr–Ir": 3.23}, "neighbours": {"Sr": "5 Ir (4 at 3.23 and 1 at 3.64 Å), 4 Al at 3.34 Å and 4 Sr at 3.85 Å", "Ir": "4 Al at 2.52 Å and 5 Sr (4 at 3.23 and 1 at 3.64 Å)", "Al": "4 Ir at 2.52 Å, 4 Al at 2.99 Å and 4 Sr at 3.34 Å [distorted cuboctahedron]"}, "lowest_mixture_of_other_formulas": [{"formula": "IrAl", "space_group": "Pm-3m", "share_of_atoms": 0.667, "formation_energy_eV_per_atom": -1.037, "structure_is_from": "the Materials Project"}, {"formula": "Sr", "share_of_atoms": 0.333}], "energy_above_that_mixture_meV_per_atom": 33}, "notes_on_the_results": {"notes": ["The relaxed crystal is itself among the listed phases, one from Alexandria.", "No lower state came from starting with parallel spins."]}, "run_times": {"relaxation_and_ground_state": ["The learned potential PET-MAD, first guess at the structure, which DFT may not use (6 atoms): 13 s on 4 vCPUs (AMD EPYC).", "Our DFT code, r²SCAN single point, 5 runs (6 atoms): from 6 s (216 k-points, light settings) to 10 s (648 k-points) on 4 vCPUs (AMD EPYC), summing to 42 s.", "Our DFT code, r²SCAN relaxation (6 atoms, 294 k-points, 5 steps): 11 s on 4 vCPUs (AMD EPYC).", "Our DFT code, r²SCAN relaxation (6 atoms, 648 k-points, 5 steps): 11 s on 16 vCPUs (AMD EPYC).", "Our DFT code, r²SCAN single point with band energies (6 atoms, 384 k-points, bands at 165 k-points): 13 s on 4 vCPUs (AMD EPYC).", "Our DFT code, r²SCAN single point with density of states (6 atoms, 128 k-points, 1,024-point k-mesh for the density of states): 13 s on 4 vCPUs (AMD EPYC).", "Our DFT code, r²SCAN+SOC single point with density of states (6 atoms, 128 k-points, 1,024-point k-mesh for the density of states): 17 s on 16 vCPUs (AMD EPYC).", "Together these used 14 vCPU-minutes."]}}